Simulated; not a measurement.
{"formula": "HfMnAl2", "space_group": "Cmcm", "property": "electric field gradients and quadrupole couplings", "method": {"name": "r²SCAN", "program": "dft", "known_error": "In our tests on 74 crystals, none a known magnet or with a U, 83 quadrupole couplings lay typically 10% from the measured ones, but small ones can be far off, and in four salts with nearly degenerate d orbitals Fe's Mössbauer splittings were mostly 1.6 to 3 times too large."}, "notes": ["The gradients are for atoms at rest. Vzz is the tensor's principal value of largest size. A coupling is the size of eQVzz/h, for the isotope's tabulated quadrupole moment Q (Stone, IAEA, INDC(NDS)-0833, 2021).", "Spin–orbit coupling is left out, which can move the gradients at and beside Hf. In our tests it moved some heavy elements' by next to nothing, and Bi's in Bi₂Se₃ by over half.", "The gradients are those of the magnetic state, whose order, uneven filling of the orbitals or slight distortion can give a site a gradient or an asymmetry that the structure's symmetry forbids. Where it makes a site's atoms differ, the largest is given. An NQR line leaves out the hyperfine field of that order, which would split it.", "The remaining notes are on the crystal's structure and ground state.", "r²SCAN can give a metal moments that are too large, or that the real one lacks, and can choose the wrong order."], "caution": "Some of these results are doubtful; see the notes after them.", "structure": {"cell": {"a": 4.144, "b": 9.777, "c": 6.523}, "sites": [["Hf", "4c", 0, 0.0742, 0.25], ["Mn", "4c", 0, 0.791, 0.25], ["Al", "8f", 0, 0.3686, 0.0525]], "relaxed_in": "r²SCAN", "starting_structure": "a calculated one from the Alexandria database"}, "values": {"sites": {"Hf": {"Vzz_1e21_V_per_m2": -12.4, "asymmetry": 0.18, "isotope": "177Hf", "quadrupole_coupling_size_MHz": 1007, "highest_NQR_line_MHz": 215}, "Mn": {"Vzz_1e21_V_per_m2": -3.92, "asymmetry": 0.93, "isotope": "55Mn", "quadrupole_coupling_size_MHz": 31.3, "highest_NQR_line_MHz": 8.37}, "Al": {"Vzz_1e21_V_per_m2": 1.74, "asymmetry": 0.08, "Vzz_axis": "at 46° to its shortest bond (to Mn)", "isotope": "27Al", "quadrupole_coupling_size_MHz": 6.18, "highest_NQR_line_MHz": 1.85}}}, "ground_state": {"method": "r²SCAN", "program": "dft", "energy_above_hull_meV_per_atom": 89, "magnetic_order": "ferromagnetic"}, "notes_on_the_results": {"notes": ["Among the atoms of Al, Vzz lies along 2 different directions.", "By Löwdin's projections, Al's p orbital along the axis of Vzz holds 0.78 electrons, and the two across it 0.88 each on average. These counts move charge from anions to cations, so they compare only between sites with like neighbours, and to about 0.03 electron. In our tests an imbalance of under 0.2 electron followed the gradient poorly.", "At Hf and Mn, a coarser mesh of k-points may change the gradient by up to a quarter, or by 0.04 × 10²¹ V/m² where it is small.", "Where the asymmetry is near 1, Vzz's sign and axis say little."]}, "run_times": {"this_property": ["r²SCAN single point with electric field gradients, 2 runs (8 atoms, spin-polarised): 48 s (1,350 k-points) and 92 s (3,240 k-points) on 16 vCPUs.", "r²SCAN single point (8 atoms, 750 k-points, spin-polarised): 25 s on 16 vCPUs (AMD EPYC).", "Together these used 44 vCPU-minutes."]}}